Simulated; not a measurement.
{"formula": "BiGaTe3", "space_group": "P2_1/m", "property": "orbital make-up of the electronic states", "method": {"name": "r²SCAN+rVV10, with Löwdin's projections of the states", "program": "our DFT code", "known_error": "In our tests on 61 crystals, our DFT code and VASP agreed within 0.05 eV on a centre and 1 point on a share nine times in ten, but another choice of orbitals often changes a share by 10 to 60% of itself, and typically moves a centre by 0.1 eV, or by 0.3 for an early metal's d and 0.7 for a metal's p."}, "notes": ["Our DFT code projects the states on free atoms' orbitals, made orthogonal by Löwdin's method, and our own script averages over energy, so counts and shares are approximate.", "A shell's centre is the mean energy of the middle 80% of its filled states, over all its element's atoms, and its marks are the means around their 10% and 90% points. Its count includes its share of the bonds, so a formally empty shell has one too.", "Energies are from the valence-band top, and states are counted down to −17 eV. A shell may have gaps between its marks, so its centre is a mean and needn't be a level. Weight in a distant band can pull a mark far out, and the centre too.", "The shares of the highest filled and the lowest empty state are means over any states that are degenerate with them. Those within 0.3 eV can differ, since a flatter band nearby can outweigh that state.", "The rest of the states lies in shells that aren't named, such as most elements' outer s, or in no orbital, as between the atoms.", "These states are calculated without spin–orbit coupling, which would split Bi 6p and Te 5p, and could mix or swap the make-up of the band edges.", "The remaining notes are on the crystal's structure and ground state.", "Without spin–orbit coupling, the gap in r²SCAN+rVV10 of a compound of Pb, Bi or Po can be far wider than the real one, as it is in PbTe and Bi₂Te₃.", "With spin–orbit coupling a gap in r²SCAN+rVV10 is usually too narrow, so it needn't be nearer the real one than the gap without."], "structure": {"cell": {"a": 8.191, "b": 4.143, "c": 10.774, "beta": 92.12}, "sites": [["Bi", "2e", 0.2087, 0.25, 0.0696], ["Ga", "2e", 0.4518, 0.25, 0.6191], ["Te", "2e", 0.0113, 0.25, 0.8165], ["Te", "2e", 0.5032, 0.25, 0.853], ["Te", "2e", 0.7176, 0.25, 0.4783]], "relaxed_in": "r²SCAN+rVV10", "starting_structure": "a calculated one from the Alexandria database"}, "values": {"filled_shells": {"Bi 6s": {"electrons_per_atom": 2.0, "centre_eV": -10.93, "lower_mark_eV": -13.0, "upper_mark_eV": -4.9}, "Bi 6p": {"electrons_per_atom": 2.6, "centre_eV": null, "lower_mark_eV": null, "upper_mark_eV": -1.8}, "Ga 4s": {"electrons_per_atom": 1.2, "centre_eV": -7.21, "lower_mark_eV": -12.3, "upper_mark_eV": -4.6}, "Ga 4p": {"electrons_per_atom": 1.9, "centre_eV": null, "lower_mark_eV": null, "upper_mark_eV": -1.9}, "Te 5s": {"electrons_per_atom": 1.8, "centre_eV": -10.95, "lower_mark_eV": -12.6, "upper_mark_eV": -6.8}, "Te 5p": {"electrons_per_atom": 4.3, "centre_eV": -2.42, "lower_mark_eV": -5.2, "upper_mark_eV": -0.8}}, "shares_within_0.3_eV_of_the_valence_band_top_percent": {"Te 5p": 94, "Bi 6s": 2, "Bi 6p": 2, "Ga 4p": 1, "the rest": 1}, "shares_within_0.3_eV_of_the_conduction_band_bottom_percent": {"Bi 6p": 32, "Te 5p": 28, "Ga 4s": 18, "Ga 4p": 9, "Te 5s": 8, "the rest": 4}, "shares_of_the_highest_filled_state_percent": {"Te 5p": 97, "Bi 6p": 1, "Ga 4p": 1, "the rest": 1}, "shares_of_the_lowest_empty_state_percent": {"Bi 6p": 41, "Te 5p": 20, "Ga 4s": 16, "Te 5s": 10, "Ga 4p": 9, "the rest": 4}}, "ground_state": {"method": "r²SCAN+rVV10", "program": "our DFT code", "energy_above_hull_meV_per_atom": 110, "magnetic_order": "none"}, "notes_on_the_results": {"notes": ["Part of Bi 6p lies far down, among the s bands, which pull its lower mark down to −8.9 eV, and can pull its centre too, which comes out at −3.60 eV, so neither is given as a value.", "Part of Ga 4p lies far down, among the s bands, which pull its lower mark down to −11.7 eV, and can pull its centre too, which comes out at −5.16 eV, so neither is given as a value.", "The remaining notes are on the crystal's structure and ground state.", "Spin–orbit coupling takes the ground state's density of states at the Fermi level from 0.00 to 0.07 per eV per atom."]}, "run_times": {"this_property": ["Our DFT code, r²SCAN+rVV10 single point with density of states (10 atoms, 84 k-points, 588-point k-mesh for the density of states): 37 s on 16 vCPUs (AMD EPYC)."]}}